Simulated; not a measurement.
{"formula": "Sc2As", "space_group": "Pnma", "property": "Bader charges", "method": {"name": "r²SCAN, with Bader's analysis of the density", "program": "our DFT code", "known_error": "In our tests on over 100 crystals, our DFT code's and VASP's mean charges of an element differed by 0.01 e in the median, and by about 0.3 e at most, in perchlorates, where our DFT code's match a calculation with all the electrons."}, "notes": ["Sites are numbered by element in the order of the structure's list, and are given only where an element's atoms differ by 0.05 e or more.", "A Bader charge is not an oxidation state: in a salt it's usually smaller, and in an alloy it also counts how the atoms share the space.", "Our own script averages the atoms' charges, and gives any maximum of the density on a bond between two like atoms of a non-metal or metalloid to those atoms.", "Electrons between the atoms, as in an electride, count as an atom's unless the density has a maximum there."], "caution": "The crystal's structure or ground state is in some doubt; see the notes after the results.", "structure": {"cell": {"a": 7.054, "b": 3.963, "c": 8.58}, "sites": [["Sc", "4c", 0.0468, 0.25, 0.1698], ["Sc", "4c", 0.1325, 0.25, 0.5592], ["As", "4c", 0.2407, 0.25, 0.8644]], "relaxed_in": "r²SCAN", "starting_structure": "a calculated one from the Alexandria database"}, "values": {"mean_charges_e": {"Sc": 1.13, "As": -2.26}, "charges_of_unlike_sites_e": {"Sc1": 1.31, "Sc2": 0.96}, "mean_basin_volumes_Å3": {"Sc": 14.3, "As": 31.3}}, "ground_state": {"method": "r²SCAN", "program": "our DFT code", "energy_above_hull_meV_per_atom": 41, "magnetic_order": "ferromagnetic"}, "notes_on_the_results": {"notes": ["The remaining notes are on the crystal's structure and ground state.", "Another structure of this formula, one built by analogy with a form of Sc₂Sb, in space group P4/nmm, lies 39 meV per atom below the crystal.", "DFT often gives a metal weak moments that the real one lacks, so this one's may not be real."]}, "run_times": {"this_property": ["Our DFT code, r²SCAN single point with Bader charges (12 atoms, 400 k-points, spin-polarised): 28 s on 16 vCPUs (AMD EPYC)."]}}